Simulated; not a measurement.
{"formula": "Hf2TiAuC", "space_group": "P4/mmm", "property": "orbital make-up of the electronic states", "method": {"name": "r²SCAN, with Löwdin's projections of the states", "program": "our DFT code", "known_error": "In our tests on 61 crystals, our DFT code and VASP agreed within 0.05 eV on a centre and 1 point on a share nine times in ten, but another choice of orbitals often changes a share by 10 to 60% of itself, and typically moves a centre by 0.1 eV, or by 0.3 for an early metal's d and 0.7 for a metal's p."}, "notes": ["Our DFT code projects the states on free atoms' orbitals, made orthogonal by Löwdin's method, and our own script averages over energy, so counts and shares are approximate.", "A shell's centre is the mean energy of the middle 80% of its filled states, over all its element's atoms, and its marks are the means around their 10% and 90% points. Its count includes its share of the bonds, so a formally empty shell has one too.", "Energies are from the Fermi level, and states are counted down to −12 eV, or −17 for Hf 5d, Ti 3d and C 2p. A shell may have gaps between its marks, so its centre is a mean and needn't be a level. Weight in a distant band can pull a mark far out, and the centre too.", "Densities of states are of both spins, and are converged to about 5%, except beside narrow peaks and in dips. Those at the Fermi level are averaged over about 0.1 eV, so beside a steep edge they take in its tail.", "The rest of the states lies in shells that aren't named, such as most elements' outer s, or in no orbital, as between the atoms. Most metals' empty p shells aren't projected on, so their neighbours' counts and shares take in part of that weight.", "These states are calculated without spin–orbit coupling, which would split Au 5d and Hf 5d."], "structure": {"cell": {"a": 4.436, "c": 4.191}, "sites": [["Hf", "2e", 0, 0.5, 0.5], ["Ti", "1a", 0, 0, 0], ["Au", "1c", 0.5, 0.5, 0], ["C", "1b", 0, 0, 0.5]], "relaxed_in": "r²SCAN", "starting_structure": "a calculated one from the Alexandria database"}, "values": {"filled_shells": {"Hf 5d": {"electrons_per_atom": 3.0, "centre_eV": -2.77, "lower_mark_eV": -7.0, "upper_mark_eV": -0.7}, "Ti 3d": {"electrons_per_atom": 2.8, "centre_eV": -2.09, "lower_mark_eV": -5.8, "upper_mark_eV": -0.5}, "Au 5d": {"electrons_per_atom": 9.4, "centre_eV": -5.08, "lower_mark_eV": -5.6, "upper_mark_eV": -4.2}, "C 2p": {"electrons_per_atom": 3.4, "centre_eV": -3.8, "lower_mark_eV": -5.9, "upper_mark_eV": -2.1}}, "states_at_the_fermi_level_per_eV_per_atom": 0.36, "mean_states_per_eV_per_atom_in_ranges_from_the_fermi_level": {"−1.5 to 0 eV": 0.67, "−0.3 to 0 eV": 0.29, "0 to 0.3 eV": 0.64, "0 to 1.5 eV": 0.73}, "shares_at_the_fermi_level_percent": {"Ti 3d": 44, "Hf 5d": 44, "Au 5d": 7, "C 2p": 3, "the rest": 2}, "states_at_the_fermi_level_per_eV_per_atom_of_its_element": {"Hf 5d": 0.4, "Ti 3d": 0.81, "Au 5d": 0.12, "C 2p": 0.052}}, "ground_state": {"method": "r²SCAN", "program": "our DFT code", "energy_above_hull_meV_per_atom": 64, "magnetic_order": "none"}, "notes_on_the_results": {"notes": ["Within 1.5 eV of the Fermi level the density of states, per eV and atom and averaged over about 0.1 eV, is highest (1.11) at −1.20 eV. It stays above half of that from −1.48 to −0.58 eV. Within 1.5 eV of the Fermi level it is lowest (0.27) at −0.15 eV."]}, "run_times": {"this_property": ["Our DFT code, r²SCAN single point with density of states (5 atoms, 576 k-points, 3,600-point k-mesh for the density of states): 35 s on 4 vCPUs (AMD EPYC)."]}}